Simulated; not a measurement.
{"formula": "TlCoPuCl6", "space_group": "Cc", "property": "magnetic ground state among collinear orders", "method": {"name": "r²SCAN+U (U = 2.3 eV on Co and 1 eV on Pu)", "program": "dft", "known_error": "On oxides and halides with a U in our tests, it told rightly whether a magnet has a net moment or is an antiferromagnet in 158 of 184, missed measured ordered moments by 0.3 μB on average, and gave an order to 10 of 11 that really have none."}, "notes": ["The moments are spins alone, and a site's is that within a sphere whose radius is about 0.4 of its atom's shortest bond.", "A label such as Cl5 counts that element's sites, in the structure's order.", "The values with spin–orbit coupling rest on a further run, with no atom moved and the spins started along c. All the others leave it out. A small change in an actinide's spin doesn't show that the coupling matters little.", "The crystal's structure is within 0.1 Å of space group P-31c.", "The moments on plutonium are the spins alone, without the orbital moment, which opposes the spin and is usually as large or larger. The real moments on plutonium, and their order, may be quite different, or they may vanish. With five 5f electrons plutonium's real moment is about 1 μB at most, and with six it is zero, so a larger spin here doesn't mean a larger real moment.", "In our tests on five chlorides and bromides, the gap in r²SCAN with a U was up to 1.5 eV too narrow.", "With spin–orbit coupling a gap in r²SCAN+U is usually too narrow, so it needn't be nearer the real one than the gap without.", "With a U, an order of the d orbitals can distort a crystal far more than it really does."], "caution": "Some of these results are doubtful; see the notes after them.", "values": {"magnetic_order": "antiferromagnetic", "kind_of_order_is_decided_in_this_method": false, "net_moment_μB_per_formula_unit": 0.0, "site_moments_μB": {"Co": [2.69, -2.69], "Pu": [4.72, -4.72], "Cl5": [0.05, -0.05], "Cl2": [0.05, -0.05], "Cl4": [0.05, -0.05], "Cl3": [0.04, -0.04], "Cl6": [0.04, -0.04], "Cl1": [0.05, -0.05]}, "with_spin_orbit": {"sizes_of_spin_moments_μB": {"Co": 2.68, "Pu": 4.56}}, "without_it_on_the_same_k_points": {"sizes_of_spin_moments_μB": {"Co": 2.69, "Pu": 4.72}}, "list_of_orders": [{"order": "the ground state's order (spins opposed in all of the Co–Pu pairs at 3.92 Å, all at 3.94 Å and none at 6.90 Å)", "energy_meV_per_magnetic_atom": -6.6}, {"order": "Co opposed to Pu (spins opposed in all of the Co–Pu pairs at 3.92 Å, all at 3.94 Å and all at 6.90 Å)", "energy_meV_per_magnetic_atom": -6.5}, {"order": "spins opposed in all of the Co–Pu pairs at 3.92 Å, half at 3.94 Å and all at 6.90 Å", "energy_meV_per_magnetic_atom": -4.6}, {"order": "spins opposed in all of the Co–Pu pairs at 3.92 Å, half at 3.94 Å and none at 6.90 Å", "energy_meV_per_magnetic_atom": -4.5}, {"order": "parallel spins", "energy_meV_per_magnetic_atom": 0}]}, "structure": {"cell": {"a": 6.816, "b": 11.773, "c": 13.793, "beta": 90.04}, "sites": [["Tl", "4a", 0, 0.0002, 0], ["Co", "4a", 0.0003, 0.3332, 0.25], ["Pu", "4a", 0.4985, 0.1673, 0.25], ["Cl", "4a", 0.1329, 0.486, 0.3546], ["Cl", "4a", 0.1648, 0.1927, 0.3564], ["Cl", "4a", 0.2079, 0.1756, 0.8554], ["Cl", "4a", 0.2926, 0.3214, 0.1434], ["Cl", "4a", 0.3372, 0.3095, 0.6455], ["Cl", "4a", 0.367, 0.0158, 0.6447]], "relaxed_in": "r²SCAN+U (U = 2.3 eV on Co and 1 eV on Pu)", "starting_structure": "a calculated one from the Alexandria database"}, "ground_state": {"method": "r²SCAN+U", "program": "dft", "energy_above_hull_meV_per_atom": 49}, "notes_on_the_results": {"notes": ["By their coarse meshes of k-points, the list's energies can be several meV off.", "The crystal's relaxation began in space group P-31c with 18 atoms in the primitive cell, and didn't keep that symmetry.", "The magnetic order is undecided, since the lowest states are too close to rank with confidence. One of them has a net moment of 2.0 μB per formula unit, and the values are for another. Spins are opposed in all of the Co–Pu pairs at 3.92 Å and in all at 3.94 Å. The spins form alternating (110) layers, 2.0 to 3.9 Å apart.", "This is the lowest state found from 11 collinear starts. The list's distances and energies, per Co or Pu atom, are from rougher runs with fewer k-points, on the structure relaxed from parallel spins. With the two compared states relaxed and with the full k-points, this state lies 6.6 meV per Co or Pu atom below parallel spins. The list leaves out further states, from −3.6 up.", "The electrons with a U may settle in several states, and this is the lowest that a search found in this cell. The orbitals with a U have less symmetry than the starting structure, and the atoms were free to follow."]}}